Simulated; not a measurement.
{"formula": "Ag6CuF8", "space_group": "C2/m", "property": "Bader charges", "method": {"name": "r²SCAN+U (U = 3 eV on Cu), with Bader's analysis of the density", "program": "our DFT code", "known_error": "In our tests on over 100 crystals, our DFT code's and VASP's mean charges of an element differed by 0.01 e in the median, and by about 0.3 e at most, in perchlorates, where our DFT code's match a calculation with all the electrons."}, "notes": ["A Bader charge is not an oxidation state: in a salt it's usually smaller, and in an alloy it also counts how the atoms share the space.", "Our own script averages the atoms' charges, and gives any maximum of the density on a bond between two like atoms of a non-metal or metalloid to those atoms.", "The remaining notes are on the crystal's structure and ground state.", "In our tests on five chlorides and bromides, the gap in r²SCAN with a U was up to 1.5 eV too narrow. We have tested no fluoride, whose gap may be several eV too narrow.", "r²SCAN+U can choose the wrong magnetic order, or give one to a crystal that really has none.", "Where Cu is beyond divalent, the gap and the moments can be false: r²SCAN with a U gave both to LaCuO₃, whose films are paramagnetic metals (Wang et al., arXiv:2504.07369, 2025).", "With a U, an order of the d orbitals can distort a crystal far more than it really does."], "caution": "The crystal's structure or ground state is in some doubt; see the notes after the results.", "structure": {"cell": {"a": 7.226, "b": 11.737, "c": 5.036, "beta": 93.43}, "sites": [["Ag", "4i", 0.4029, 0, 0.2508], ["Ag", "8j", 0.205, 0.1968, 0.7396], ["Cu", "2a", 0, 0, 0], ["F", "4h", 0, 0.3254, 0.5], ["F", "4i", 0.2681, 0, 0.7772], ["F", "8j", 0.121, 0.1188, 0.2112]], "relaxed_in": "r²SCAN+U (U = 3 eV on Cu)", "starting_structure": "a calculated one from the Alexandria database"}, "values": {"mean_charges_e": {"Ag": 0.76, "Cu": 1.39, "F": -0.74}, "mean_basin_volumes_Å3": {"Ag": 17.9, "Cu": 8.8, "F": 12.1}}, "ground_state": {"method": "r²SCAN+U", "program": "our DFT code", "energy_above_hull_meV_per_atom": 46, "magnetic_order": "ferromagnetic", "kind_of_order_is_decided_in_this_method": false}, "notes_on_the_results": {"notes": ["The remaining notes are on the crystal's structure and ground state.", "The crystal's relaxation began in space group P-31m with 15 atoms in the primitive cell, and didn't keep that symmetry.", "The magnetic order is undecided, since the lowest states are too close to rank with confidence."]}, "run_times": {"this_property": ["Our DFT code, r²SCAN+U single point with Bader charges (15 atoms, 200 k-points, spin-polarised): 38 s on 16 vCPUs (AMD EPYC)."]}}